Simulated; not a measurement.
{"material": "amorphous Si₆₀Ca₄₀ oxynitride with 19% N", "family": "silicate glasses and oxynitrides", "design": {"base": "Si", "second": "Ca", "second_percent": 40, "third": null, "third_percent": 0, "fourth": null, "fourth_percent": 0, "nitrogen": 19}, "nominal_atomic_percent": {"Ca": 16.25, "N": 11.28, "O": 48.09, "Si": 24.38}, "method": "One cell of this glass, which learned potentials quenched from the melt and DFT then relaxed. One cell's values scatter about the glass's. Springs kept the hot anions from pairing. So fast a quench leaves more disorder than a real glass has, and the composition may really crystallise or unmix. VASP then calculated the cells in r²SCAN+rVV10 at one k-point, without spin. A cell counts as relaxed if no force is over 0.15 eV/Å. A learned potential proposes how the ions follow a strain or a field, and directions in which it slides are pinned. That can leave one cell's modulus a fifth too high. The moduli are Voigt's averages, an upper bound. Neighbours are counted within 1.32 times the cation's usual distance to its three nearest anions, and their means are over the cations. The mean bond length averages each kind of bond's median. The formation energy is from the elements' crystals and molecules, whose runs had their own cutoff and k-meshes, with no correction. The electrons' responses are plain r²SCAN's. The spectrum is of independent electrons on a finer mesh, with the empty bands raised by HSE06's shift. Tauc's line is fitted where α is 30,000 to 200,000 per cm, and no gap is given where it ends well below the cells' lowest transitions. The index is at 633 nm, from ε∞ in a finite field, with that spectrum's dispersion.", "check_against_measurements": {"summary": "Against measurements on dense films and bulk glasses of oxides and oxynitrides, this method's mean error, and its root-mean-square error in a change, were: density 1% low and 5% (45 cases); Young's modulus 18% low and 21% (29 cases); index 1% high and 3% (34 cases); dielectric constant κ 3% low and 37% (76 cases); Tauc gap 13% low and 23% (31 cases, and 1 with no value). Over amorphous materials of all sorts, they were 1% high and 2% for 50 bond lengths, and 1% high and 13% for 53 coordination numbers. No formation energy or thermal conductivity was compared.", "properties": {"density": {"bar": "met", "least_change_taken_as_resolved": "12%"}, "Young's modulus": {"bar": "missed, with an error in a change of 21% (23% among films), against a bar of 11% and 64% for predicting no change", "least_change_taken_as_resolved": "26%"}, "refractive index": {"bar": "missed, with an error in a change of 4.1% among films, against a bar of 3.5% and 19% for predicting no change", "least_change_taken_as_resolved": "7%"}, "dielectric constant κ": {"bar": "missed, with an error in a change of 37% (45% among films), against a bar of 15% and 90% for predicting no change", "least_change_taken_as_resolved": "57%"}, "Tauc gap": {"bar": "missed, with an error in a change of 23%, against a bar of 9% and 39% for predicting no change", "least_change_taken_as_resolved": "26%"}, "mean bond length": {"bar": "missed, with an error in a change of 2.7% among films, against a bar of 2% and 22% for predicting no change", "least_change_taken_as_resolved": "4%"}, "mean coordination number": {"bar": "missed, with an error in a change of 13% (15% among films), against a bar of 10% and 69% for predicting no change", "least_change_taken_as_resolved": "17%"}}}, "atoms_in_the_cell": {"Ca": 16, "N": 12, "O": 48, "Si": 25}, "density_g_per_cm3": 2.815, "youngs_modulus_gpa": 96.61, "mean_coordination": 4.902, "mean_bond_length_angstrom": 2.052, "formation_energy_ev_per_atom": -2.736, "static_dielectric_constant": 8.145, "refractive_index": 1.706, "tauc_gap_ev": 5.51, "bulk_modulus_gpa": 79.161, "shear_modulus_gpa": 37.255, "electronic_dielectric_constant": 2.853, "hse06_gap_between_levels_at_gamma_ev": 4.572, "failures": [], "structure_from_the_learned_potential": {"cubic_cell_side_angstrom": 11.043, "positions_angstrom": {"Ca": [[3.97, 10.369, 3.222], [3.221, 4.275, 3.064], [9.945, 8.424, 10.919], [1.145, 7.677, 2.643], [0.583, 4.214, 6.45], [5.185, 0.819, 8.926], [8.863, 2.062, 8.404], [1.096, 1.179, 9.579], [7.213, 6.558, 1.952], [6.296, 9.619, 0.771], [3.035, 10.159, 11.001], [3.053, 10.595, 6.276], [9.371, 1.233, 2.071], [8.175, 6.933, 5.327], [7.404, 9.156, 8.823], [7.689, 6.046, 9.767]], "N": [[4.954, 5.776, 1.43], [1.923, 8.058, 5.096], [6.793, 2.385, 7.429], [0.428, 8.346, 7.519], [2.652, 8.068, 9.363], [10.894, 4.289, 10.894], [0.691, 7.044, 0.318], [5.241, 3.599, 5.802], [0.939, 5.222, 2.343], [3.904, 3.245, 1.158], [5.119, 9.641, 9.773], [2.591, 5.417, 10.943]], "O": [[5.909, 1.945, 10.859], [9.918, 3.418, 2.076], [2.515, 3.167, 6.276], [8.595, 10.752, 3.844], [2.203, 10.484, 8.335], [5.029, 4.598, 9.973], [9.007, 4.344, 9.026], [8.291, 8.128, 3.287], [3.232, 7.9, 0.853], [10.583, 0.563, 8.083], [0.562, 9.621, 10.062], [8.64, 2.47, 0.052], [10.045, 6.394, 6.383], [8.06, 4.304, 5.986], [7.642, 0.466, 9.593], [6.406, 5.195, 7.82], [8.486, 2.36, 4.14], [2.661, 0.832, 4.384], [10.242, 4.252, 4.447], [4.892, 9.777, 5.086], [3.777, 5.103, 7.638], [10.353, 9.536, 2.272], [0.228, 0.573, 3.396], [6.841, 8.408, 6.554], [7.583, 0.387, 1.204], [0.319, 1.773, 5.688], [10.269, 8.66, 4.801], [4.282, 8.798, 7.329], [0.234, 5.743, 8.522], [0.221, 0.597, 0.832], [5.311, 8.378, 2.336], [7.687, 8.069, 10.965], [1.218, 2.946, 3.544], [4.732, 7.193, 5.396], [9.061, 0.636, 6.142], [0.603, 10.377, 5.906], [4.506, 1.033, 6.846], [3.386, 1.305, 10.3], [3.277, 6.895, 3.211], [0.167, 3.122, 8.43], [9.21, 7.496, 8.766], [8.348, 5.117, 0.659], [7.882, 5.142, 3.617], [5.166, 7.016, 9.035], [2.985, 5.375, 5.205], [6.527, 1.022, 5.088], [1.927, 9.875, 2.122], [4.471, 0.411, 1.398]], "Si": [[8.588, 4.012, 4.449], [5.67, 1.884, 6.234], [4.302, 7.214, 1.916], [3.673, 4.219, 6.253], [0.57, 8.704, 5.839], [8.11, 0.912, 4.858], [0.068, 4.025, 3.05], [0.578, 10.7, 2.059], [10.69, 0.513, 6.523], [1.239, 1.496, 4.33], [7.403, 1.305, 10.959], [3.199, 6.998, 4.871], [6.677, 3.933, 6.808], [0.97, 5.368, 0.635], [4.975, 5.468, 8.622], [4.146, 4.713, 0.361], [9.362, 3.915, 0.558], [2.28, 7.124, 10.743], [4.341, 1.781, 0.516], [10.61, 4.396, 9.203], [1.379, 9.157, 8.759], [5.319, 8.599, 6.055], [10.428, 6.998, 7.812], [9.331, 9.274, 3.583], [4.316, 8.466, 8.939]]}}, "structure_relaxed_by_dft": {"cubic_cell_side_angstrom": 11.037, "positions_angstrom": {"Ca": [[3.979, 10.385, 3.225], [3.231, 4.299, 3.054], [9.929, 8.436, 10.915], [1.16, 7.679, 2.628], [0.58, 4.221, 6.435], [5.185, 0.807, 8.924], [8.859, 2.054, 8.406], [1.095, 1.194, 9.583], [7.217, 6.557, 1.946], [6.301, 9.607, 0.785], [3.034, 10.152, 10.999], [3.048, 10.597, 6.28], [9.368, 1.239, 2.081], [8.176, 6.937, 5.326], [7.397, 9.144, 8.822], [7.682, 6.034, 9.764]], "N": [[4.954, 5.776, 1.414], [1.915, 8.067, 5.068], [6.795, 2.379, 7.422], [0.433, 8.343, 7.512], [2.651, 8.076, 9.362], [10.888, 4.275, 10.882], [0.681, 7.035, 0.306], [5.236, 3.598, 5.8], [0.946, 5.224, 2.337], [3.915, 3.24, 1.165], [5.126, 9.633, 9.781], [2.59, 5.412, 10.939]], "O": [[5.914, 1.935, 10.857], [9.921, 3.41, 2.078], [2.505, 3.151, 6.274], [8.593, 10.755, 3.834], [2.198, 10.489, 8.333], [5.032, 4.586, 9.966], [9.0, 4.341, 9.02], [8.275, 8.133, 3.275], [3.213, 7.889, 0.862], [10.574, 0.556, 8.089], [0.555, 9.614, 10.063], [8.641, 2.461, 0.053], [10.055, 6.393, 6.366], [8.065, 4.304, 5.99], [7.642, 0.452, 9.582], [6.403, 5.197, 7.816], [8.489, 2.366, 4.135], [2.665, 0.833, 4.389], [10.24, 4.265, 4.444], [4.878, 9.761, 5.085], [3.77, 5.095, 7.632], [10.354, 9.538, 2.269], [0.236, 0.582, 3.393], [6.831, 8.398, 6.563], [7.603, 0.367, 1.2], [0.312, 1.78, 5.687], [10.247, 8.662, 4.802], [4.27, 8.793, 7.331], [0.238, 5.739, 8.517], [0.232, 0.618, 0.828], [5.299, 8.376, 2.34], [7.676, 8.049, 10.969], [1.229, 2.955, 3.553], [4.722, 7.176, 5.404], [9.051, 0.64, 6.141], [0.601, 10.377, 5.902], [4.512, 1.019, 6.852], [3.389, 1.305, 10.291], [3.281, 6.871, 3.213], [0.166, 3.118, 8.408], [9.207, 7.489, 8.764], [8.343, 5.107, 0.66], [7.875, 5.155, 3.622], [5.152, 7.008, 9.04], [2.954, 5.37, 5.21], [6.515, 1.018, 5.076], [1.936, 9.878, 2.119], [4.479, 0.4, 1.388]], "Si": [[8.585, 4.017, 4.451], [5.666, 1.884, 6.231], [4.295, 7.207, 1.916], [3.664, 4.207, 6.246], [0.565, 8.703, 5.831], [8.101, 0.919, 4.854], [0.075, 4.03, 3.05], [0.585, 10.705, 2.053], [10.681, 0.518, 6.525], [1.242, 1.505, 4.336], [7.409, 1.292, 10.951], [3.185, 6.989, 4.872], [6.678, 3.929, 6.808], [0.965, 5.363, 0.627], [4.97, 5.46, 8.617], [4.145, 4.705, 0.355], [9.363, 3.905, 0.56], [2.271, 7.118, 10.73], [4.347, 1.778, 0.516], [10.607, 4.39, 9.193], [1.374, 9.158, 8.753], [5.308, 8.585, 6.058], [10.429, 6.996, 7.806], [9.322, 9.276, 3.574], [4.312, 8.463, 8.942]]}}, "run_times": ["melt and quench on the learned potential PET-MAD-S 1.6 (with VASP's single points, to correct its pressure), 6 runs (94 to 106 atoms): 3,851 to 8,976 s each on 4 vCPUs (AMD EPYC, Intel Xeon).", "r²SCAN+rVV10 relaxation in VASP, 6 runs (94 to 106 atoms): 440 to 2,496 s each on 16 vCPUs (AMD EPYC).", "r²SCAN response to a field in VASP, 4 runs (96 to 106 atoms): 1,685 to 2,084 s each on 16 vCPUs (AMD EPYC).", "r²SCAN+rVV10 force constants in VASP, 4 runs (96 to 106 atoms): 563 to 932 s each on 16 vCPUs (AMD EPYC).", "r²SCAN+rVV10 elastic constants in VASP, 6 runs (94 to 106 atoms): 946 to 1,177 s each on 16 vCPUs (AMD EPYC).", "HSE06 levels in VASP, 4 runs (96 to 106 atoms): 185 to 229 s each on 16 vCPUs (AMD EPYC).", "r²SCAN optical spectrum in VASP, 4 runs (96 to 106 atoms): 679 to 924 s each on 16 vCPUs (AMD EPYC)."]}